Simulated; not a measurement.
{"formula": "Ca3MgPt3", "space_group": "Cmcm", "property": "relaxed structure and formation energy", "method": {"name": "r²SCAN", "program": "our DFT code", "known_error": "On alloys and other crystals with few anions or none in our tests, it missed measured formation enthalpies by 0.05 eV per atom and volumes by 1.5% on average. Its competing phases and elements may have used any of our builds. Put on one zero, their energies agreed within 0.13 meV per atom in nine of ten, but about one magnetic run in fifty ended in another state."}, "notes": ["A learned potential took the relaxation's first steps, and DFT finished it. No distortion of lower symmetry was looked for, except any that an order of spins or orbitals brings, so the crystal may be unstable against one.", "The values with spin–orbit coupling rest on a further run, with no atom moved. All the others leave it out. In our tests on six compounds, our DFT code and VASP differed by 0.01 eV per atom on average in the coupling's effect on the formation energy.", "The hull is built from a list of measured and predicted phases of these elements, in the same method. Most of those were relaxed by a learned potential and then loosely by DFT, which in a few left the potential's cell as it was.", "In our tests the cohesive energies of 22 transition metals missed by 0.4 eV per atom on average, and a compound carries its elements' errors in proportion.", "The states at the Fermi level are averaged over about 0.1 eV.", "A label such as Ca1 counts that element's sites, in the structure's order.", "The formation energy is relative to fcc Ca, hcp Mg and fcc Pt.", "Our list of phases has no other structure of this formula, so none was compared."], "values": {"formation_energy_eV_per_atom": -0.949, "energy_above_hull_meV_per_atom": 0, "cohesive_energy_eV_per_atom": 4.52, "band_gap_eV": 0.0, "states_at_fermi_level_per_eV_per_atom": 0.35, "unenhanced_sommerfeld_coefficient_mJ_per_K2_per_mol_of_atoms": 0.83, "density_g_per_cm3": 7.72, "volume_Å3_per_atom": 22.43, "magnetic_order": "none", "formation_energy_with_spin_orbit_eV_per_atom": -0.914, "band_gap_with_spin_orbit_eV": 0.0, "states_at_fermi_level_with_spin_orbit_per_eV_per_atom": 0.36, "dimensions_of_bonding": 3, "is_polar": false, "nearest_neighbours_Å": {"Mg–Pt": 2.63, "Pt–Pt": 2.67, "Ca–Pt": 3.01}, "neighbours": {"Ca1": "7 Pt (2 at 3.04, 1 at 3.07 and 4 at 3.21 Å), 2 Mg at 3.51 Å and 6 Ca (2 at 3.56 and 4 at 3.72 Å)", "Ca2": "6 Pt at 3.01 to 3.07 Å, 3 Mg (2 at 3.39 and 1 at 3.42 Å) and 5 Ca (1 at 3.56, 2 at 3.72 and 2 at 3.81 Å)", "Mg": "4 Pt at 2.63 Å and 8 Ca (4 at 3.39, 2 at 3.42 and 2 at 3.51 Å) [distorted icosahedron]", "Pt1": "2 Pt at 2.67 Å (117° apart) and 7 Ca (6 at 3.04 and 1 at 3.07 Å)", "Pt2": "2 Mg at 2.63 Å, 2 Pt at 2.67 and 3.04 Å and 6 Ca at 3.01 to 3.21 Å"}, "lowest_mixture_of_other_formulas": [{"formula": "Ca2MgPt2", "space_group": "Immm", "share_of_atoms": 0.714, "formation_energy_eV_per_atom": -0.936, "structure_is_from": "the Materials Project"}, {"formula": "CaPt", "space_group": "P6_3/mmc", "share_of_atoms": 0.286, "formation_energy_eV_per_atom": -0.971, "structure_is_by_analogy": true}], "energy_above_that_mixture_meV_per_atom": -3}, "structure": {"cell": {"a": 4.284, "b": 10.453, "c": 14.023}, "sites": [["Ca", "4c", 0, 0.0131, 0.25], ["Ca", "8f", 0, 0.2943, 0.1073], ["Mg", "4a", 0, 0, 0], ["Pt", "4c", 0, 0.7189, 0.25], ["Pt", "8f", 0, 0.4146, 0.5878]], "relaxed_in": "r²SCAN", "before_relaxation": {"source": "a calculated one from the Alexandria database", "space_group": "Cmcm", "cell": {"a": 4.324, "b": 10.469, "c": 14.134}, "sites": [["Ca", "4c", 0, 0.0134, 0.25], ["Ca", "8f", 0, 0.2948, 0.107], ["Mg", "4a", 0, 0, 0], ["Pt", "4c", 0, 0.7201, 0.25], ["Pt", "8f", 0, 0.414, 0.5876]]}}, "notes_on_the_results": {"notes": ["The relaxed crystal is itself among the listed phases, one from Alexandria.", "No lower state came from starting with parallel spins."]}, "run_times": {"relaxation_and_ground_state": ["The learned potential PET-MAD, first guess at the structure, which DFT may not use (14 atoms): 12 s on 4 vCPUs (Intel Xeon).", "Our DFT code, r²SCAN single point, 2 runs (14 atoms): 19 s (40 k-points, spin-polarised) and 21 s (120 k-points, light settings) on 4 vCPUs (AMD EPYC).", "Our DFT code, r²SCAN single point, 3 runs (14 atoms): from 8 s to 11 s (both of those: 120 k-points, spin-polarised, light settings) on 16 vCPUs (AMD EPYC), summing to 29 s.", "Our DFT code, r²SCAN relaxation (14 atoms, 180 k-points, 5 steps): 16 s on 16 vCPUs (AMD EPYC).", "Our DFT code, r²SCAN single point with band energies (14 atoms, 160 k-points, bands at 147 k-points): 22 s on 16 vCPUs (AMD EPYC).", "Our DFT code, r²SCAN single point with density of states (14 atoms, 54 k-points, 432-point k-mesh for the density of states): 15 s on 16 vCPUs (AMD EPYC).", "Our DFT code, r²SCAN+SOC single point with density of states (14 atoms, 54 k-points, 432-point k-mesh for the density of states): 42 s on 16 vCPUs (AMD EPYC).", "Together these used 37 vCPU-minutes."]}}